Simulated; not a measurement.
{"property": "core-level binding energies and their shifts (XPS)", "surface": "bare cubic TaN(100), distorted", "species": "W(NtBu)2(NMe2)2 (bis(tert-butylimido)bis(dimethylamido)tungsten), adsorbed whole. Its W is bonded to 1 N of the surface; 3 of its N are each bonded to 1 Ta of the surface. Within the slab 1 Ta–N bond opened.", "structure_from": "r²SCAN+rVV10 in our DFT code relaxed it, after a search with a learned potential. It's the lowest structure found in which the adsorbate stays whole, but the search also met a lower product of a reaction. In that functional it lies at -4.83 eV from the clean slab and the free adsorbate.", "series": ["Core levels after adsorption of compounds of W on bare cubic TaN(100), distorted, changing the ligands"], "slab": "The slab was cut from the bulk crystal, with 3 atomic layers. The lowest is held at the bulk's places. The best arrangements from annealing with the learned potential PET-MAD-S were at most 0.01 eV lower in DFT. Here its cell has 48 Ta, 52 N, W, 12 C and 30 H in all, on 1.54 nm², which makes 0.65 of the added species per nm². Real cubic TaN has vacancies. This perfect, thin slab distorts, which lifts one top N in four and lowers the energy by about 0.17 eV for each top Ta. That pattern is this cell's, not a measured one, and an adsorbate can change it. The clean face is metastable, as a rearranged form of a slab of 64 atoms lies about 0.9 eV lower in r²SCAN+rVV10.", "definition": "A binding energy is the energy that takes one electron out of that atom's core shell, with the other electrons relaxed and the nuclei held, as in the main line of an X-ray photoelectron spectrum (XPS). It counts from the Fermi level. For a shift from a gas, the clean face's work function is added. A shift is this line less the other, so that a positive one is a higher binding energy. Its initial-state part is the change in the depth of the shell's Kohn–Sham level without a hole, and its final-state part is the rest, which is negative where the hole is better screened. Satellites, multiplets and vibrations are left out.", "method": "Plane-wave PAW DFT in VASP 6.6.1, in r²SCAN, RPBE and PBEsol, all on that one structure, with a cutoff of 450 eV, real-space projectors, Gaussian smearing of 0.15 eV, a Γ-centred 3×3 mesh, and the Coulomb kernel cut off across the vacuum. The PAW files are Ta_pv, N_GW, W_sv_GW, C and H. Each energy is the difference of two self-consistent total energies, with and without the hole (ΔSCF). The hole is spherical and has no spin, and the rest of the core is frozen. The runs have no spin. The electron goes to the Fermi level. Our own classical correction, for a charge and its mirror image with the calculated dipole, takes out the repulsion of the hole's periodic images. Charges are Bader's, from critic2, and count the hole's own. They're only a rough guide to a shift, since a hole makes its atom's basin swell, and the border between two atoms of one element moves easily. So a species' gain of Bader electrons overstates what the hole draws from the slab, most of all where its atom is bonded to the surface. A bond here is a distance within about 0.4 Å of the sum of two covalent radii.", "scale": "The calculation gives only differences, so each functional is made to match one measured line of each element, which no shift depends on: W 4f7/2 at 31.4 eV from the Fermi level in tungsten (as given by the X-Ray Data Booklet); N 1s at 405.52 eV in NH3 gas (as given by Jana and Herbert, 2023); C 1s at 290.84 eV in CH4 gas (as given by Wang and Chong, 2025); Ta 4f7/2 at 21.6 eV from the Fermi level in tantalum (as given by the X-Ray Data Booklet).", "known_errors": "Our lab check was on faces of metals, clean and with atoms or small molecules. r²SCAN missed 19 measured shifts of the substrate's own top atoms by 0.07 eV on average, or 20% of their mean size (RPBE by 0.06 eV and PBEsol by 0.06 eV), and by 0.1 at most, and had the right sign in 15 of the 15 of 0.2 eV or more. It missed 34 binding energies by 0.20 eV on average, or 0.05% (RPBE by 0.26 eV and PBEsol by 0.27 eV), and by 0.7 at most. In a change of those from one species or surface to another it missed by 0.29 eV, or 23% of the changes' mean size. That met our own marks. It had no case like this one, with such a species on this sort of substrate, so these values' errors may be larger. A transition metal's own line in a compound is less sure: r²SCAN missed 6 measured shifts of Ti, Cr, Fe and Co between gases by 0.45 eV on average, or 18% (HSE06 by 0.30 eV). The scale of W and Ta is set in a metallic crystal, and carries over to other materials less well. On such scales r²SCAN's binding energies of gases were off from measurements by -0.1 to +0.1 eV for Sn, -1.2 to -0.3 eV for Ti, -1.1 to -0.3 eV for Cr, +0.3 to +0.4 eV for Fe and +0.2 to +0.9 eV for Co (at most 0.3%), and no other element was tested. A distance between such a line and another element's has that error too, and shifts between like compounds should be surer. On the molecules by which we chose the PAW files, r²SCAN's shifts differed on average from those of all-electron PySCF, whose whole core relaxes, by 0.07 eV for W (1%; 4 molecules; 0.03 eV in the final-state part alone), 0.04 eV for N (1%; 8 molecules; 0.02 eV in the final-state part alone), 0.05 eV for C (1%; 10 molecules; 0.03 eV in the final-state part alone) and 0.19 eV for Ta (6%; 3 molecules; 0.07 eV in the final-state part alone). In tests on Al, Cu or Ru, a line moved by 0.02 eV on average and 0.07 at most with the holes twice as far apart, at the same coverage (6 holes, in PBEsol); by 0.01 eV on average and 0.02 at most with a finer k-mesh (6 holes, in PBEsol); by 0.04 eV on average and 0.14 at most with a cutoff of 600 eV and exact projectors (6 holes, in r²SCAN). At the top of a tall species the holes' distance moved one by 0.11 eV. No thicker slab of a metal was tested. No shift of a surface species from a free molecule was checked against measurements, and such a one also has the error of the face's vacuum level. The lines are for this coverage, and include the field of the species in the other cells. In three PBEsol tests outside metals, a quarter of the coverage moved a line by 0.14 to 0.37 eV, or 14 to 27% of the species' change to the vacuum level. A line also depends on its structure: bonds 0.02 Å shorter moved one molecule's Hf 4f by 0.22 eV.", "substrate": {"about": "Its own lines are of a hole in a supercell of 128 atoms of the bulk crystal, at the slab's calculated lattice. The scales' crystals have lattices of their own, so even a pure metal's line can differ a little from the one that sets its scale.", "doubt": "Ta's levels in the clean slab's middle lie 0.8 eV higher than the bulk's, from the Fermi level in r²SCAN. So the slab is probably too thin, or too distorted, and its lines and shifts may be off by as much.", "binding_energy_eV": {"Ta 4f7/2": {"r²SCAN": 24.02, "RPBE": 23.92, "PBEsol": 23.89}, "N 1s": {"r²SCAN": 398.42, "RPBE": 398.45, "PBEsol": 398.64}}, "clean_face's_work_function_eV": {"r²SCAN": 3.28, "RPBE": 3.18, "PBEsol": 3.49}, "work_function_with_the_species_in_r²SCAN_eV": 2.81}, "lines": [{"line": "W 4f7/2", "atom": "W1", "which_is": "W in W(NtBu)2(NMe2)2, bonded to 4 N, and to N of the surface", "atoms_like_it_with_itself": 1, "bond_lengths_ang": {"N": [1.79, 1.91, 2.21, 2.23], "surface N": [1.94]}, "height_over_the_clean_face's_outermost_heavy_atom_ang": 2.0, "binding_energy_eV": {"r²SCAN": 32.88, "RPBE": 32.7, "PBEsol": 32.64}, "shifts": [{"from": "free W(NtBu)2(NMe2)2's W bonded to 4 N", "eV": {"r²SCAN": -1.99, "RPBE": -1.98, "PBEsol": -1.73}, "initial-state_part_in_r²SCAN_eV": 0.64, "final-state_part_in_r²SCAN_eV": -2.63}], "in_r²SCAN": {"bader_charge_without_and_with_the_hole_e": [2.27, 1.82], "species'_gain_of_bader_electrons_with_the_hole": 1.13, "correction_for_the_hole's_images_already_included_eV": 0.0}}, {"line": "N 1s", "atom": "N2", "which_is": "N in W(NtBu)2(NMe2)2, bonded to C and W, and to Ta of the surface", "atoms_like_it_with_itself": 1, "bond_lengths_ang": {"C": [1.49], "W": [1.91], "surface Ta": [2.15]}, "height_over_the_clean_face's_outermost_heavy_atom_ang": 1.7, "binding_energy_eV": {"r²SCAN": 397.66, "RPBE": 397.65, "PBEsol": 397.83}, "shifts": [{"from": "the substrate's own line", "eV": {"r²SCAN": -0.76, "RPBE": -0.8, "PBEsol": -0.8}, "initial-state_part_in_r²SCAN_eV": -0.99, "final-state_part_in_r²SCAN_eV": 0.23}, {"from": "free W(NtBu)2(NMe2)2's N bonded to C and W", "eV": {"r²SCAN": -1.12, "RPBE": -1.14, "PBEsol": -0.95}, "initial-state_part_in_r²SCAN_eV": 0.98, "final-state_part_in_r²SCAN_eV": -2.1}], "in_r²SCAN": {"bader_charge_without_and_with_the_hole_e": [-1.28, -1.21], "species'_gain_of_bader_electrons_with_the_hole": 0.84, "correction_for_the_hole's_images_already_included_eV": 0.0}}, {"line": "C 1s", "atom": "C3", "which_is": "C in W(NtBu)2(NMe2)2, bonded to 3 H and N", "atoms_like_it_with_itself": 4, "bond_lengths_ang": {"H": [1.09, 1.09, 1.1], "N": [1.47]}, "height_over_the_clean_face's_outermost_heavy_atom_ang": 2.4, "binding_energy_eV": {"r²SCAN": 286.05, "RPBE": 285.97, "PBEsol": 285.87}, "shifts": [{"from": "free W(NtBu)2(NMe2)2's C bonded to 3 H and N", "eV": {"r²SCAN": -1.54, "RPBE": -1.63, "PBEsol": -1.48}, "initial-state_part_in_r²SCAN_eV": 0.43, "final-state_part_in_r²SCAN_eV": -1.97}], "in_r²SCAN": {"bader_charge_without_and_with_the_hole_e": [0.38, -0.8], "species'_gain_of_bader_electrons_with_the_hole": 0.53, "range_of_the_like_atoms'_initial-state_shifts_from_this_one_eV": [-0.04, 0.09], "correction_for_the_hole's_images_already_included_eV": -0.02}}, {"line": "N 1s", "atom": "N4", "which_is": "N in W(NtBu)2(NMe2)2, bonded to 2 C and W, and to Ta of the surface", "atoms_like_it_with_itself": 2, "bond_lengths_ang": {"C": [1.46, 1.47], "W": [2.23], "surface Ta": [2.2]}, "height_over_the_clean_face's_outermost_heavy_atom_ang": 1.8, "binding_energy_eV": {"r²SCAN": 399.04, "RPBE": 399.03, "PBEsol": 399.13}, "shifts": [{"from": "the substrate's own line", "eV": {"r²SCAN": 0.62, "RPBE": 0.58, "PBEsol": 0.49}, "initial-state_part_in_r²SCAN_eV": -0.51, "final-state_part_in_r²SCAN_eV": 1.13}, {"from": "free W(NtBu)2(NMe2)2's N bonded to 2 C and W", "eV": {"r²SCAN": -1.01, "RPBE": -1.05, "PBEsol": -0.88}, "initial-state_part_in_r²SCAN_eV": 0.77, "final-state_part_in_r²SCAN_eV": -1.78}], "in_r²SCAN": {"bader_charge_without_and_with_the_hole_e": [-1.26, -1.2], "species'_gain_of_bader_electrons_with_the_hole": 0.59, "correction_for_the_hole's_images_already_included_eV": -0.01}}, {"line": "N 1s", "atom": "N5", "which_is": "N in W(NtBu)2(NMe2)2, bonded to C and W", "atoms_like_it_with_itself": 1, "bond_lengths_ang": {"C": [1.44], "W": [1.79]}, "height_over_the_clean_face's_outermost_heavy_atom_ang": 3.7, "binding_energy_eV": {"r²SCAN": 396.88, "RPBE": 396.86, "PBEsol": 397.07}, "shifts": [{"from": "the substrate's own line", "eV": {"r²SCAN": -1.54, "RPBE": -1.59, "PBEsol": -1.57}, "initial-state_part_in_r²SCAN_eV": -1.71, "final-state_part_in_r²SCAN_eV": 0.17}, {"from": "free W(NtBu)2(NMe2)2's N bonded to C and W", "eV": {"r²SCAN": -1.9, "RPBE": -1.93, "PBEsol": -1.72}, "initial-state_part_in_r²SCAN_eV": 0.25, "final-state_part_in_r²SCAN_eV": -2.15}], "in_r²SCAN": {"bader_charge_without_and_with_the_hole_e": [-1.22, -1.17], "species'_gain_of_bader_electrons_with_the_hole": 0.86, "correction_for_the_hole's_images_already_included_eV": -0.02}}, {"line": "C 1s", "atom": "C6", "which_is": "C in W(NtBu)2(NMe2)2, bonded to N and 3 C", "atoms_like_it_with_itself": 2, "bond_lengths_ang": {"N": [1.44], "C": [1.54, 1.54, 1.54]}, "height_over_the_clean_face's_outermost_heavy_atom_ang": 5.1, "doubt": "With a hole in every cell the work function is under 2 eV, so the species probably draws too many electrons. In one such test, putting the holes twice as far apart cut those by 30%, and the line by 0.11 eV. The hole draws much of an electron from the slab, although it lies over 4 Å above the surface. That state may be weak in a spectrum, whose main line would then lie higher.", "binding_energy_eV": {"r²SCAN": 286.81, "RPBE": 286.82, "PBEsol": 286.82}, "shifts": [{"from": "free W(NtBu)2(NMe2)2's C bonded to N and 3 C", "eV": {"r²SCAN": -0.9, "RPBE": -0.91, "PBEsol": -0.8}, "initial-state_part_in_r²SCAN_eV": 0.45, "final-state_part_in_r²SCAN_eV": -1.35}], "in_r²SCAN": {"bader_charge_without_and_with_the_hole_e": [0.5, -0.6], "species'_gain_of_bader_electrons_with_the_hole": 0.71, "range_of_the_like_atoms'_initial-state_shifts_from_this_one_eV": [0.0, 0.34], "correction_for_the_hole's_images_already_included_eV": -0.17}}, {"line": "C 1s", "atom": "C7", "which_is": "C in W(NtBu)2(NMe2)2, bonded to 3 H and C", "atoms_like_it_with_itself": 6, "bond_lengths_ang": {"H": [1.09, 1.09, 1.09], "C": [1.54]}, "height_over_the_clean_face's_outermost_heavy_atom_ang": 5.8, "doubt": "With a hole in every cell the work function is under 2 eV, so the species probably draws too many electrons. In one such test, putting the holes twice as far apart cut those by 30%, and the line by 0.11 eV. The hole draws much of an electron from the slab, although it lies over 4 Å above the surface. That state may be weak in a spectrum, whose main line would then lie higher.", "binding_energy_eV": {"r²SCAN": 285.95, "RPBE": 285.85, "PBEsol": 285.83}, "shifts": [{"from": "free W(NtBu)2(NMe2)2's C bonded to 3 H and C", "eV": {"r²SCAN": -0.62, "RPBE": -0.79, "PBEsol": -0.57}, "initial-state_part_in_r²SCAN_eV": 0.5, "final-state_part_in_r²SCAN_eV": -1.12}], "in_r²SCAN": {"bader_charge_without_and_with_the_hole_e": [0.05, -1.1], "species'_gain_of_bader_electrons_with_the_hole": 0.76, "range_of_the_like_atoms'_initial-state_shifts_from_this_one_eV": [-0.09, 0.45], "correction_for_the_hole's_images_already_included_eV": -0.08}}, {"line": "Ta 4f7/2", "atom": "Ta8", "which_is": "surface Ta bonded to 4 N, and to N of the species", "atoms_like_it_with_itself": 1, "bond_lengths_ang": {"N": [2.23, 2.26, 2.28, 2.36], "species N": [2.15]}, "height_over_the_clean_face's_outermost_heavy_atom_ang": -0.5, "binding_energy_eV": {"r²SCAN": 23.49, "RPBE": 23.33, "PBEsol": 23.29}, "shifts": [{"from": "the substrate's own line", "eV": {"r²SCAN": -0.53, "RPBE": -0.58, "PBEsol": -0.6}, "initial-state_part_in_r²SCAN_eV": -0.76, "final-state_part_in_r²SCAN_eV": 0.23}], "in_r²SCAN": {"bader_charge_without_and_with_the_hole_e": [1.59, 1.03], "correction_for_the_hole's_images_already_included_eV": 0.0}}, {"line": "N 1s", "atom": "N9", "which_is": "surface N bonded to 3 Ta, and to W of the species", "atoms_like_it_with_itself": 1, "bond_lengths_ang": {"Ta": [1.9, 2.4, 2.4], "species W": [1.94]}, "height_over_the_clean_face's_outermost_heavy_atom_ang": 0.7, "binding_energy_eV": {"r²SCAN": 397.0, "RPBE": 397.03, "PBEsol": 397.24}, "shifts": [{"from": "the substrate's own line", "eV": {"r²SCAN": -1.43, "RPBE": -1.42, "PBEsol": -1.4}, "initial-state_part_in_r²SCAN_eV": -1.53, "final-state_part_in_r²SCAN_eV": 0.1}], "in_r²SCAN": {"bader_charge_without_and_with_the_hole_e": [-1.45, -1.27], "correction_for_the_hole's_images_already_included_eV": 0.0}}, {"line": "Ta 4f7/2", "atom": "Ta10", "which_is": "surface Ta bonded to 5 N, and to N of the species", "atoms_like_it_with_itself": 2, "bond_lengths_ang": {"N": [2.26, 2.28, 2.33, 2.4, 2.47], "species N": [2.21]}, "height_over_the_clean_face's_outermost_heavy_atom_ang": -0.4, "binding_energy_eV": {"r²SCAN": 23.89, "RPBE": 23.73, "PBEsol": 23.69}, "shifts": [{"from": "the substrate's own line", "eV": {"r²SCAN": -0.13, "RPBE": -0.19, "PBEsol": -0.21}, "initial-state_part_in_r²SCAN_eV": -0.23, "final-state_part_in_r²SCAN_eV": 0.1}], "in_r²SCAN": {"bader_charge_without_and_with_the_hole_e": [1.71, 1.19], "correction_for_the_hole's_images_already_included_eV": 0.0}}], "agreement_of_the_functionals": {"shifts_whose_sign_they_agree_on": 13, "shifts_whose_sign_they_disagree_on": 0, "their_mean_span": "0.13 eV, or 12% of the shifts' mean size"}, "clean_face's_top_atoms'_binding_energies_in_r²SCAN_eV": ["N bonded to 5 Ta, 0.0 Å deep: 397.65", "Ta bonded to 5 N, 0.7 Å deep: 23.85", "N bonded to 5 Ta, 0.6 Å deep: 397.33"], "structure": {"about": "In Å, with z along the outward normal. The atoms with lines are numbered, and the rest of the species and the slab's nearest atoms follow.", "cell_ang": [[12.409, 0.0, 0.0], [0.0, 12.409, 0.0], [0.0, 0.0, 22.0]], "atoms": ["W1 0.00 0.00 0.00", "N2 -1.27 -1.39 -0.30", "C3 -0.76 2.97 0.38", "N4 1.83 -1.26 -0.20", "N5 0.33 0.35 1.73", "C6 0.67 0.73 3.07", "C7 1.22 -0.49 3.84", "Ta8 -1.19 -1.20 -2.44", "N9 1.02 1.01 -1.30", "Ta10 -0.99 1.71 -2.40", "C 1.74 1.83 3.03", "C -0.57 1.24 3.82", "H 2.11 -0.89 3.35", "H 0.48 -1.28 3.90", "H 1.50 -0.20 4.85", "H 1.36 2.71 2.50", "H 2.01 2.13 4.05", "H 2.63 1.48 2.52", "H -1.35 0.47 3.85", "H -0.98 2.13 3.33", "H -0.31 1.50 4.84", "C -3.48 -1.95 0.65", "C -1.99 -2.30 0.63", "C -1.48 -2.19 2.07", "C -1.82 -3.77 0.22", "H -3.64 -0.97 1.09", "H -3.90 -1.96 -0.36", "H -4.05 -2.69 1.23", "H -0.43 -2.47 2.14", "H -1.58 -1.16 2.43", "H -2.06 -2.85 2.72", "H -2.41 -3.99 -0.68", "H -2.19 -4.44 0.99", "H -0.76 -4.02 0.06", "C -2.69 1.61 0.28", "N -1.33 1.75 -0.22", "H -3.29 2.51 0.03", "H -3.16 0.74 -0.16", "H -2.70 1.50 1.37", "H -1.31 3.86 0.04", "H 0.29 3.08 0.11", "H -0.83 2.92 1.47", "C 3.01 -0.59 0.37", "C 1.80 -2.61 0.35", "H 3.07 0.44 0.05", "H 3.93 -1.11 0.05", "H 2.97 -0.63 1.46", "H 0.94 -3.15 -0.03", "H 1.74 -2.58 1.45", "H 2.71 -3.16 0.08", "Ta 1.96 1.93 -2.67", "Ta 1.72 -1.02 -2.39", "N 0.40 -2.78 -2.46", "N -2.80 0.37 -2.56", "N 0.40 3.51 -2.48", "N -2.79 -2.81 -2.63", "N -1.22 1.75 -4.72", "N -1.21 -1.01 -4.79", "Ta -1.09 -4.40 -2.70", "N -2.70 3.47 -2.59", "Ta -4.43 -1.24 -2.70", "N 3.54 0.38 -2.58", "N -2.79 -5.86 -2.54", "N -5.85 -2.74 -2.06", "N -8.98 -2.73 -2.56", "Ta 0.39 0.35 -4.50", "Ta -4.46 -4.24 -2.70", "N 0.36 -5.84 -1.94", "Ta -7.31 -1.28 -2.68", "Ta -4.38 1.99 -2.70", "Ta -1.05 5.13 -2.69", "Ta 1.78 -4.40 -2.69", "Ta 0.18 -2.74 -4.73", "Ta -2.52 -2.74 -4.76"]}, "run_times": ["the ground state of a slab in VASP, in PBEsol and then RPBE and then r²SCAN (143 atoms): 2,956 s on 16 vCPUs (Intel Xeon).", "a core hole of a slab in VASP, in PBEsol and then RPBE and then r²SCAN, 10 runs (143 atoms): 2,512 to 6,747 s each on 16 vCPUs (AMD EPYC, Intel Xeon)."]}